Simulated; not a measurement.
{"formula": "Al2GeO5", "space_group": "P-1", "property": "point defect", "of": {"defect": "Dy on Al's site", "site": ["Al", "2i", 0.4484, 0.7083, 0.6974]}, "method": {"name": "r²SCAN supercell at one k-point, searched from several starting structures in PBEsol, corrected for its size, and set against HSE06's band edges, with the 4f electrons of Dy held in the core, as many as Dy³⁺ has", "program": "VASP 6.6.1, with our DFT code for the band edges and the permittivity, and pydefect 0.10.1 for the correction", "known_error": "This sort of defect wasn't checked systematically, but donors' levels deeper than 0.1 eV were 0.4 eV from measured ones on average, and anion vacancies' 0.6 eV; any level at which the 4f shell of Dy gains or loses an electron is missing, and so is any charge that needs one; formation energies were 0.5 eV off for Schottky and Frenkel pairs, nearly all in halides, and a like calculation of neutral oxygen vacancies was 0.8 eV off."}, "notes": ["The 4f electrons of Dy are held in the core, so any band edge, level or trapping that they would bring is left out.", "O₂ is taken as no richer than at 1000 K and 1 bar, and all else is at 0 K.", "An electron that might trap itself beside it wasn't sought. Only the nearest neighbours are listed, so longer bonds may be left out. HSE06 often makes so wide a gap too narrow, by a few tenths of an eV or, in the widest, by over 2 eV, so levels may lie further from one edge or both than is given, and one just inside the true gap may be missed. The edges' error also passes into the formation energies of charged states, and of those with a shallow or localised carrier.", "The remaining notes are on the crystal's structure and ground state.", "The gap in r²SCAN is typically 20 to 30% too narrow, by our tests."], "caution": "Some of these results are doubtful; see the notes after them.", "structure": {"cell": {"a": 5.641, "b": 7.262, "c": 8.03, "alpha": 73.91, "beta": 89.86, "gamma": 78.86}, "sites": [["Al", "2i", 0.0446, 0.3177, 0.2971], ["Al", "2i", 0.1409, 0.9025, 0.3898], ["Al", "2i", 0.3392, 0.1078, 0.0885], ["Al", "2i", 0.4484, 0.7083, 0.6974], ["Ge", "2i", 0.2059, 0.7015, 0.066], ["Ge", "2i", 0.309, 0.2944, 0.6679], ["O", "2i", 0.048, 0.2918, 0.0597], ["O", "2i", 0.0583, 0.2833, 0.5475], ["O", "2i", 0.1367, 0.8826, 0.631], ["O", "2i", 0.1639, 0.8989, 0.159], ["O", "2i", 0.2519, 0.5117, 0.7326], ["O", "2i", 0.258, 0.4882, 0.2438], ["O", "2i", 0.3215, 0.1185, 0.3183], ["O", "2i", 0.3732, 0.1029, 0.8625], ["O", "2i", 0.4425, 0.7256, 0.4607], ["O", "2i", 0.4465, 0.7171, 0.9284]], "relaxed_in": "r²SCAN", "starting_structure": "a guess, made by putting other elements into another crystal's structure, and relaxing or resizing it with learned potentials"}, "values": {"host_band_gap_eV": 6.04, "stable_charges": [0], "further_charges_may_be_stable": true, "transition_levels": [], "formation_energy_with_fermi_level_at_valence_band_top_eV": {"0": 2.38}, "formation_energy_with_fermi_level_in_mid_gap_eV": 2.38, "growth_for_these_energies": {"favours_the_defect": "most", "chemical_potentials_from_elements_at_0_K_eV": {"Dy": -8.6, "Al": -6.62}, "in_equilibrium_with": ["solid Al₂O₃ from the Materials Project", "solid Dy₂Ge₂O₇ from the Materials Project"]}}, "ground_state": {"method": "r²SCAN", "program": "our DFT code", "energy_above_hull_meV_per_atom": 0, "magnetic_order": "none"}, "notes_on_the_results": {"notes": ["Charges from +2 to −2 were calculated, in a supercell of 96 atoms whose images lie 9.8 Å apart. There, at one mean-value k-point, away from Γ, VASP relaxed 20 defect structures with PBEsol, and then, with r²SCAN, the best at each charge that the defect held. A relaxation stops, often at its first step in the second functional, once it is predicted to gain under 4 meV more in the first or 8 meV in the second, and that gain is counted. One that runs out of steps may have up to 50 meV left. The size correction (after Kumagai and Oba) uses a static permittivity of 8.0 to 9.1 by axis. Of three sites it is on the one that is lowest at a charge of 0, by 0.29 and 0.68 eV in PBEsol. Its other charges were started only there, and on another site its levels may differ. Of the four sites that Al has, only three were calculated.", "Aligned by the mean electrostatic potential, HSE06's valence-band top lies 0.91 eV below r²SCAN's, and its conduction-band bottom 0.26 eV above r²SCAN's, whose gap is 4.87 eV with the supercell's settings. Unless it is said below, a deep level stays put while those edges move, so its depth changes by that edge's shift.", "At a charge of 0, it has 6 O at 2.16 to 2.18 Å, where Al had 6 O at 1.87 to 1.96 Å. At a charge of −2, it has 6 O at 2.17 to 2.22 Å, where Al had 6 O at 1.87 to 1.96 Å. At a charge of +1 the defect has the localised hole. It is shared by two O, which close from 2.43 to 2.27 Å and hold 56% and 24% of its orbital.", "The following capture's numbers are only for information, and aren't settled, since the energy of one of its two charges isn't. At a charge of +1 the defect can capture an electron from the conduction-band bottom, which frees 5.24 eV. The atoms then move, by 1.9 amu^½ Å in mass-weighted distance, and give 1.22 eV to phonons, so the emission peaks at 4.02 eV. Of that relaxation, 0.37 eV is the correction for the cell's size, mostly for the ions' polarisation beyond it. The motion and its forces are only those within the cell. By the forces that set off that motion, the phonons' mean energy is 78 meV, and so the Huang–Rhys factor is 16. That makes the band 0.73 eV wide at half its height in the cold, and 0.77 eV at 300 K. The two states' parabolas cross 3.3 eV up, which is the classical barrier to capture without light. Any error in HSE06's gap passes into these energies.", "At a charge of −2, but for the move of the conduction-band bottom to HSE06's, electrons are bound hardly more deeply than in the perfect crystal, if at all, and may lie on the host. So that charge isn't counted. A hole traps itself beside it by 0.79 eV, and in the perfect crystal by 0.68 eV, so the defect hardly binds it, and the energy and levels at a charge of +1 aren't counted. Whether a charge more negative than 0 is stable isn't known, since that turns on an energy that this method can't give.", "These numbers aren't settled, and are only for information. With the Fermi level at the valence-band top, the formation energy came out at 4.10 eV at a charge of +2, 1.59 eV at +1, 8.31 eV at −1 and 13.73 eV at −2. A localised carrier's energy is from an orbital of the distorted cell without it, and moves with its band edge from r²SCAN to HSE06. Counted from the valence-band top, the runs put the level (+1/0) at 0.79 eV and the level (0/−2) at 5.67 eV."]}, "run_times": {"this_property": ["Our DFT code, r²SCAN single point (32 atoms, 36 k-points): 13 s on 16 vCPUs (Intel Xeon).", "Our DFT code, HSE06 single point with band energies (32 atoms, 18 k-points, bands at 1 k-point): 76 s on 16 vCPUs (Intel Xeon).", "Our DFT code, r²SCAN single point with band energies (32 atoms, 60 k-points, bands at 4 k-points): 10 s on 16 vCPUs (Intel Xeon).", "Our DFT code, r²SCAN DFPT Γ-point phonons, permittivity and Born charges with their ground state (32 atoms, 36 k-points, further k-points of its own for the field's response): 1.8 min on 16 vCPUs (AMD EPYC).", "pydefect, finite-size charge corrections, 23 runs: 2 to 7 s each on 4 vCPUs, summing to 63 s.", "Its runs, timed or not, include those on the perfect crystal, and any on an element, but not those behind its hull of competing phases."]}}